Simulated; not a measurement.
{"formula": "Ca5Te3O14", "space_group": "Cmce", "property": "electric field gradients and quadrupole couplings", "method": {"name": "r²SCAN", "program": "dft", "known_error": "In our tests on 74 crystals, 83 quadrupole couplings of various elements lay typically 10% from the measured ones, and within 25% four times in five, though small ones can be far off."}, "notes": ["The gradients are for atoms at rest. Vzz is the tensor's principal value of largest size. A coupling is the size of eQVzz/h, for the isotope's tabulated quadrupole moment Q (Stone, IAEA, INDC(NDS)-0833, 2021). A site's number counts its element's sites in the structure's order.", "Spin–orbit coupling is left out, which can move the gradients at and beside Te. In our tests it moved some heavy elements' by next to nothing, and Bi's in Bi₂Se₃ by over half.", "The remaining notes are on the crystal's structure and ground state.", "The gap in r²SCAN is typically 20 to 30% too narrow, by our tests."], "structure": {"cell": {"a": 10.443, "b": 10.397, "c": 10.477}, "sites": [["Ca", "4a", 0, 0, 0], ["Ca", "8e", 0.25, 0.0178, 0.25], ["Ca", "8f", 0, 0.2457, 0.7738], ["Te", "4b", 0.5, 0, 0], ["Te", "8c", 0.25, 0.25, 0], ["O", "8f", 0, 0.0552, 0.6695], ["O", "16g", 0.1272, 0.1206, 0.4367], ["O", "16g", 0.143, 0.1798, 0.1295], ["O", "16g", 0.165, 0.1317, 0.8879]], "relaxed_in": "r²SCAN", "starting_structure": "a calculated one from the Materials Project"}, "values": {"sites": {"Ca1": {"Vzz_1e21_V_per_m2": 3.73, "asymmetry": 0.38, "isotope": "43Ca", "quadrupole_coupling_size_MHz": 3.68, "highest_NQR_line_MHz": 0.778}, "Ca2": {"Vzz_1e21_V_per_m2": 5.54, "asymmetry": 0.01, "isotope": "43Ca", "quadrupole_coupling_size_MHz": 5.47, "highest_NQR_line_MHz": 1.17}, "Ca3": {"Vzz_1e21_V_per_m2": 2.62, "asymmetry": 0.15, "isotope": "43Ca", "quadrupole_coupling_size_MHz": 2.58, "highest_NQR_line_MHz": 0.552}, "Te1": {"Vzz_1e21_V_per_m2": -24.2, "asymmetry": 0.07}, "Te2": {"Vzz_1e21_V_per_m2": 23.2, "asymmetry": 0.21}, "O1": {"Vzz_1e21_V_per_m2": 13.7, "asymmetry": 0.1, "Vzz_axis": "towards a neighbouring Te", "isotope": "17O", "quadrupole_coupling_size_MHz": 8.46, "highest_NQR_line_MHz": 2.53}, "O2": {"Vzz_1e21_V_per_m2": 11.6, "asymmetry": 0.6, "Vzz_axis": "at 17° to its shortest bond (to Te)", "isotope": "17O", "quadrupole_coupling_size_MHz": 7.19, "highest_NQR_line_MHz": 2.03}, "O3": {"Vzz_1e21_V_per_m2": 13.0, "asymmetry": 0.02, "Vzz_axis": "towards a neighbouring Te", "isotope": "17O", "quadrupole_coupling_size_MHz": 8.03, "highest_NQR_line_MHz": 2.41}, "O4": {"Vzz_1e21_V_per_m2": 12.1, "asymmetry": 0.15, "Vzz_axis": "towards a neighbouring Te", "isotope": "17O", "quadrupole_coupling_size_MHz": 7.49, "highest_NQR_line_MHz": 2.24}}}, "ground_state": {"method": "r²SCAN", "program": "dft", "energy_above_hull_meV_per_atom": 0, "magnetic_order": "none"}, "notes_on_the_results": {"notes": ["By Löwdin's projections, O1's p orbital along the axis of Vzz holds 1.45 electrons, and the two across it 1.81 each on average; O3's p orbital along the axis of Vzz holds 1.47 electrons, and the two across it 1.80 each on average; O4's p orbital along the axis of Vzz holds 1.49 electrons, and the two across it 1.80 each on average. These counts move charge from anions to cations, so they compare only between sites with like neighbours, and to about 0.03 electron. In our tests such counts followed large changes of a gradient, but not always those of about 10%."]}, "run_times": {"this_property": ["r²SCAN single point with electric field gradients (44 atoms, 72 k-points): 14 s on 16 vCPUs (AMD EPYC).", "r²SCAN single point (44 atoms, 72 k-points): 23 s on 16 vCPUs (AMD EPYC).", "Together these used 9.9 vCPU-minutes."]}}